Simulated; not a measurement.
{"formula": "KMnP", "space_group": "P4/nmm", "property": "lattice thermal conductivity", "of": {"temperature_K": 300}, "method": {"name": "the phonons' Boltzmann equation with three-phonon, four-phonon and isotope scattering but none by spins, and wave-like tunnelling between branches, on forces from r²SCAN", "program": "The DFT code, phono3py 4.13 and FourPhonon 1.3, with our own scripts for the force constants", "known_error": "In our test of r²SCAN near 300 K on 44 crystals that are bonded in three dimensions, it lay typically 13% above single crystals' measured values and 50% above polycrystals', and one in ten was off by a factor of 2. None of those was a metal or a magnet, or held hydrogen."}, "notes": ["The conductivity is a mean over directions, for the perfect lattice as it is at 0 K, whether or not that survives to this temperature.", "The force constants were fitted to the forces in 54 randomly displaced supercells, with Born charges found by perturbation theory with PBEsol+U, on the crystal as relaxed in that, with a U of 3.9 eV on Mn.", "The forces are those of the antiferromagnetic state that was calculated, at 0 K. Heat that the spins carry is left out, and so is their scattering of phonons. That scattering would lower the lattice's part, above all where the spins are disordered. In our test at 300 K, MnF₂, MnO and MnTe, and NiO and Fe₂O₃ with a U, came out at 0.7 to 1.4 times their measured conductivities, but Cr₂O₃ at 3.4 times.", "The strongest bonds set the cubic forces' share, which says little of a loosely held atom.", "The carriers' medians are weighted by the heat that each mode carries, and that of the free path needn't be the product of the other two. These medians follow whichever modes still carry the heat, so more scattering can raise them.", "The carriers' speed along a direction is only its part that way, and the figures that name no direction are of the mean.", "Branches are counted from the lowest at each wavevector.", "The phonons' mesh has 2,025 wavevectors, and a listed mode's share of the heat is that of all its equivalent wavevectors together. The modes nearest Γ also stand for the longer waves that the mesh misses, so their shares, and those of the lowest frequencies, depend on the mesh.", "Tunnelling between branches is in the conductivity, and is left out of the shares of the heat and of the medians.", "The grains' walls are taken to scatter every phonon. The values by axis within one grain include tunnelling.", "The heat capacity and the diffusivity too are the vibrations' alone.", "Wavevectors q are in the reciprocal axes of the conventional cell.", "The remaining notes are on the crystal's structure and ground state.", "r²SCAN can choose the wrong magnetic order, or give one to a crystal that really has none."], "caution": "The crystal's structure or ground state is in some doubt; see the notes after the results.", "values": {"conductivity_W_per_m_K": 7.8, "conductivity_by_axis_W_per_m_K": {"a": 11, "b": 11, "c": 2.1}, "isotopically_pure_conductivity_W_per_m_K": 7.8, "conductivity_in_100_nm_grains_W_per_m_K": 5.0, "conductivity_by_axis_within_one_100_nm_grain_W_per_m_K": {"a": 6.8, "b": 6.8, "c": 1.4}, "frequency_below_which_heat_is_carried_in_100_nm_grains_cm-1": {"50%": 76, "90%": 138}, "percent_of_heat_by_the_lowest_three_branches_in_100_nm_grains": 80, "lattice_thermal_diffusivity_mm2_per_s": 4.6, "isochoric_heat_capacity_MJ_per_m3_K": 1.7, "heat_carriers": {"median_free_path_nm": 48, "median_speed_km_per_s": 2.8, "median_lifetime_ps": 16, "percent_of_heat_capacity_that_carries_half_the_heat": 2.1}, "heat_carriers_along_the_best_direction": {"median_speed_km_per_s": 2.4, "median_lifetime_ps": 16, "percent_of_heat_capacity_that_carries_half_the_heat": 1.3}, "heat_carriers_along_the_worst_direction": {"median_speed_km_per_s": 1.2, "median_lifetime_ps": 20, "percent_of_heat_capacity_that_carries_half_the_heat": 0.57}, "frequency_below_which_heat_is_carried_cm-1": {"50%": 63, "90%": 125}, "percent_of_heat_by_frequency_cm-1": {"0 to 20": 5, "20 to 40": 18, "40 to 60": 20, "60 to 80": 23, "80 to 100": 17, "100 to 120": 5, "120 to 140": 5, "140 to 160": 3, "over 160": 3}, "percent_of_heat_by_branch": {"1": 31, "2": 29, "3": 27, "4": 1, "5": 2, "6": 2, "7 to 18": 8}, "modes_that_carry_the_most_heat": [{"branch": 3, "at": "q = (1/15, 0, 0)", "equivalent_wavevectors": 4, "frequency_cm-1": 28, "speed_km_per_s": 5.3, "lifetime_ps": 87, "percent_of_heat": 3.7}, {"branch": 3, "at": "q = (1/15, 0, 1/9)", "equivalent_wavevectors": 8, "frequency_cm-1": 32, "speed_km_per_s": 4.8, "lifetime_ps": 48, "percent_of_heat": 2.7}, {"branch": 2, "at": "q = (1/15, 1/15, 1/9)", "equivalent_wavevectors": 8, "frequency_cm-1": 30, "speed_km_per_s": 3.5, "lifetime_ps": 59, "percent_of_heat": 1.6}, {"branch": 3, "at": "q = (2/15, 0, 1/9)", "equivalent_wavevectors": 8, "frequency_cm-1": 57, "speed_km_per_s": 4.8, "lifetime_ps": 33, "percent_of_heat": 1.5}, {"branch": 3, "at": "q = (2/15, 1/15, 1/9)", "equivalent_wavevectors": 16, "frequency_cm-1": 62, "speed_km_per_s": 4.6, "lifetime_ps": 18, "percent_of_heat": 1.4}, {"branch": 2, "at": "q = (1/15, 1/15, 0)", "equivalent_wavevectors": 4, "frequency_cm-1": 28, "speed_km_per_s": 3.6, "lifetime_ps": 83, "percent_of_heat": 1.4}, {"branch": 2, "at": "q = (1/15, 0, 0)", "equivalent_wavevectors": 4, "frequency_cm-1": 18, "speed_km_per_s": 3.4, "lifetime_ps": 70, "percent_of_heat": 1.2}, {"branch": 2, "at": "q = (1/15, 0, 1/9)", "equivalent_wavevectors": 8, "frequency_cm-1": 21, "speed_km_per_s": 3.1, "lifetime_ps": 49, "percent_of_heat": 1.2}], "heat_capacity_weighted_anharmonic_linewidth_percent_of_frequency": 1.4, "cubic_forces_at_classical_thermal_displacements_percent_of_harmonic": 21, "four_phonon_percent_of_heat_carrying_phonons_scattering": 7, "tunnelling_percent_of_conductivity": 1}, "structure": {"origin_choice": 2, "cell": {"a": 4.215, "c": 7.688}, "sites": [["K", "2c", 0.25, 0.25, 0.3531], ["Mn", "2a", 0.75, 0.25, 0], ["P", "2c", 0.25, 0.25, 0.8256]], "relaxed_in": "r²SCAN", "starting_structure": "a measured one from the Crystallography Open Database"}, "ground_state": {"method": "r²SCAN", "program": "dft", "energy_above_hull_meV_per_atom": 0, "magnetic_order": "antiferromagnetic"}, "notes_on_the_results": {"notes": ["The conductivity would be 8% higher without four-phonon scattering, and 4% lower in the relaxation-time approximation.", "Our own correction for the longest sound waves, which phono3py's mesh samples poorly, gives 7% of the conductivity.", "By the fitted force constants, the lowest optical mode at Γ is 116 cm⁻¹, moving the atoms mostly perpendicular to c, with 95% of its kinetic energy on K; and the lowest mode of the waves that double the cell, at Z, is 34 cm⁻¹, moving the atoms mostly perpendicular to c, with 51% of its kinetic energy on Mn, 27% on P and 22% on K. Under 40 cm⁻¹ the fit can be off by tens of cm⁻¹, and can hide a weak instability. A mode can be low because its atoms are heavy, so these shares needn't show which atom is held most loosely.", "A separate calculation of its harmonic spectrum, by frozen waves, found no imaginary mode at its own wavevectors.", "The remaining notes are on the crystal's structure and ground state.", "Without a U, the gap in r²SCAN of a compound with moments on an open d shell can be several times too narrow."]}, "run_times": {"this_property": ["Drawing of randomly displaced supercells: 1 s on 4 vCPUs (AMD EPYC).", "r²SCAN single point, 58 runs (spin-polarised): from 11 s (48 atoms, 4 k-points) to 57 s (60 atoms, 18 k-points) on 16 vCPUs (AMD EPYC), summing to 20 min.", "PBEsol+U single point, 2 runs (12 atoms, spin-polarised): 9 s (32 k-points) and 19 s (144 k-points) on 4 vCPUs (AMD EPYC).", "PBEsol+U relaxation (12 atoms, 32 k-points, spin-polarised, 6 steps): 11 s on 4 vCPUs (AMD EPYC).", "PBEsol+U single point with band energies (12 atoms, 144 k-points, bands at 42 k-points, spin-polarised): 12 s on 16 vCPUs (AMD EPYC).", "PBEsol+U single point with band energies (12 atoms, 144 k-points, bands at 3 k-points, spin-polarised): 18 s on 4 vCPUs (AMD EPYC).", "PBEsol+U DFPT permittivity and Born charges with their ground state (12 atoms, 100 k-points, further k-points of its own for the field's response, spin-polarised): 28 s on 16 vCPUs (AMD EPYC).", "phono3py and FourPhonon, phonon Boltzmann transport with three-phonon scattering and randomly sampled four-phonon processes, after a fit of force constants to given forces (6 atoms, 2,025 three-phonon q-points): 4.3 min on 16 vCPUs (AMD EPYC).", "Together these used 6.7 vCPU-hours."]}}